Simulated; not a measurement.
{"formula": "NaAs", "space_group": "P2_1/c", "property": "orbital make-up of the electronic states", "method": {"name": "r²SCAN, with Löwdin's projections of the states", "program": "our DFT code", "known_error": "In our tests on 61 crystals, our DFT code and VASP agreed within 0.05 eV on a centre and 1 point on a share nine times in ten, but another choice of orbitals often changes a share by 10 to 60% of itself, and typically moves a centre by 0.1 eV, or by 0.3 for an early metal's d and 0.7 for a metal's p."}, "notes": ["Our DFT code projects the states on free atoms' orbitals, made orthogonal by Löwdin's method, and our own script averages over energy, so counts and shares are approximate.", "A shell's centre is the mean energy of the middle 80% of its filled states, over all its element's atoms, and its marks are the means around their 10% and 90% points. Its count includes its share of the bonds, so a formally empty shell has one too.", "Energies are from the valence-band top, and states are counted down to −17 eV. A shell may have gaps between its marks, so its centre is a mean and needn't be a level. Weight in a distant band can pull a mark far out, and the centre too.", "The shares of the highest filled and the lowest empty state are means over any states that are degenerate with them. Those within 0.3 eV can differ, since a flatter band nearby can outweigh that state.", "The rest of the states lies in shells that aren't named, such as most elements' outer s, or in no orbital, as between the atoms. Most metals' empty p shells aren't projected on, so their neighbours' counts and shares take in part of that weight."], "structure": {"cell": {"a": 6.226, "b": 5.848, "c": 11.52, "beta": 116.74}, "sites": [["Na", "4e", 0.2193, 0.11, 0.3301], ["Na", "4e", 0.2348, 0.6627, 0.5323], ["As", "4e", 0.3138, 0.161, 0.619], ["As", "4e", 0.3188, 0.6068, 0.2888]], "relaxed_in": "r²SCAN", "starting_structure": "a calculated one from the Materials Project"}, "values": {"filled_shells": {"As 4s": {"electrons_per_atom": 1.7, "centre_eV": -10.38, "lower_mark_eV": -12.8, "upper_mark_eV": -6.0}, "As 4p": {"electrons_per_atom": 3.9, "centre_eV": -2.41, "lower_mark_eV": -6.0, "upper_mark_eV": -0.5}}, "shares_within_0.3_eV_of_the_valence_band_top_percent": {"As 4p": 91, "As 4s": 2, "the rest": 7}, "shares_within_0.3_eV_of_the_conduction_band_bottom_percent": {"As 4p": 55, "As 4s": 16, "the rest": 28}, "shares_of_the_highest_filled_state_percent": {"As 4p": 88, "As 4s": 3, "the rest": 9}, "shares_of_the_lowest_empty_state_percent": {"As 4p": 51, "As 4s": 17, "the rest": 32}}, "ground_state": {"method": "r²SCAN", "program": "our DFT code", "energy_above_hull_meV_per_atom": 0, "magnetic_order": "none"}, "notes_on_the_results": {"notes": ["The remaining notes are on the crystal's structure and ground state.", "At its size, the gap in r²SCAN is typically 20 to 40% too narrow, by our tests, and can be under half the real one."]}, "run_times": {"this_property": ["Our DFT code, r²SCAN single point with density of states (16 atoms, 75 k-points, 540-point k-mesh for the density of states): 38 s on 16 vCPUs (AMD EPYC)."]}}